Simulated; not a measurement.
{"material": "amorphous Zn₆₄Sn₃₆ oxide", "family": "amorphous oxide semiconductors", "design": {"base": "Zn", "second": "Sn", "second_percent": 36, "third": null, "third_percent": 0, "fourth": null, "fourth_percent": 0}, "nominal_atomic_percent": {"O": 57.63, "Sn": 15.25, "Zn": 27.12}, "method": "One cell of this glass, which learned potentials quenched from the melt and DFT then relaxed. One cell's values scatter about the glass's. Springs kept the hot anions from pairing. So fast a quench leaves more disorder than a real glass has, and the composition may really crystallise or unmix. VASP then calculated the cells in r²SCAN+rVV10 at one k-point, without spin. A cell counts as relaxed if no force is over 0.15 eV/Å. A learned potential proposes how the ions follow a strain or a field, and directions in which it slides are pinned. That can leave one cell's modulus a fifth too high. The moduli are Voigt's averages, an upper bound. Neighbours are counted within 1.32 times the cation's usual distance to its three nearest anions, and their means are over the cations. The mean bond length averages each kind of bond's median. The formation energy is from the elements' crystals and molecules, whose runs had their own cutoff and k-meshes, with no correction. The electrons' responses are plain r²SCAN's. ε∞ is from our DFT code, by perturbation theory on a 3×3×3 mesh, with the cells as VASP had relaxed them. The ions' part of κ is VASP's, with Born charges from a finite field at one k-point. The spectrum is VASP's, of independent electrons on a 3×3×3 mesh, with the empty bands raised by HSE06's shift. Tauc's line is fitted where α is 30,000 to 200,000 per cm, and no gap is given where it ends well below the cells' lowest transitions. The index is at 633 nm, from our DFT code's ε∞, with that spectrum's dispersion.", "check_against_measurements": {"summary": "Against measurements on dense films and bulk glasses of oxides and oxynitrides, this method's mean error, and its root-mean-square error in a change, were: density 1% low and 5% (45 cases); Young's modulus 18% low and 21% (29 cases); index 1% high and 3% (34 cases); dielectric constant κ 3% low and 37% (76 cases); Tauc gap 13% low and 23% (31 cases, and 1 with no value). Over amorphous materials of all sorts, they were 1% high and 2% for 50 bond lengths, and 1% high and 13% for 53 coordination numbers. No formation energy or thermal conductivity was compared. Those cases had ε∞ from VASP's finite field at one k-point, so the index and κ with our DFT code's ε∞ haven't been compared with measurements.", "properties": {"density": {"bar": "met", "least_change_taken_as_resolved": "12%"}, "Young's modulus": {"bar": "missed, with an error in a change of 21% (23% among films), against a bar of 11% and 64% for predicting no change", "least_change_taken_as_resolved": "26%"}, "refractive index": {"bar": "missed, with an error in a change of 4.1% among films, against a bar of 3.5% and 19% for predicting no change", "least_change_taken_as_resolved": "7%"}, "dielectric constant κ": {"bar": "missed, with an error in a change of 37% (45% among films), against a bar of 15% and 90% for predicting no change", "least_change_taken_as_resolved": "57%"}, "mean bond length": {"bar": "missed, with an error in a change of 2.7% among films, against a bar of 2% and 22% for predicting no change", "least_change_taken_as_resolved": "4%"}, "mean coordination number": {"bar": "missed, with an error in a change of 13% (15% among films), against a bar of 10% and 69% for predicting no change", "least_change_taken_as_resolved": "17%"}}}, "atoms_in_the_cell": {"O": 57, "Sn": 15, "Zn": 27}, "density_g_per_cm3": 6.238, "youngs_modulus_gpa": 102.549, "mean_coordination": 4.905, "mean_bond_length_angstrom": 2.033, "formation_energy_ev_per_atom": -1.666, "static_dielectric_constant": 16.123, "refractive_index": 2.161, "bulk_modulus_gpa": 94.724, "shear_modulus_gpa": 38.857, "electronic_dielectric_constant": 4.383, "hse06_gap_between_levels_at_gamma_ev": 2.309, "failures": [], "structure_from_the_learned_potential": {"cubic_cell_side_angstrom": 10.609, "positions_angstrom": {"O": [[3.261, 3.982, 5.554], [9.919, 2.844, 0.555], [3.712, 10.108, 0.938], [4.851, 1.995, 1.163], [0.622, 8.123, 2.663], [9.857, 5.023, 9.107], [2.256, 1.345, 5.978], [4.473, 7.235, 8.787], [9.648, 1.284, 6.092], [6.448, 7.773, 6.665], [1.345, 1.31, 0.965], [0.705, 9.619, 10.572], [6.841, 5.24, 8.816], [8.393, 0.336, 9.791], [0.322, 3.325, 4.022], [1.785, 0.029, 3.079], [7.925, 2.52, 8.369], [1.224, 6.747, 8.378], [4.447, 4.14, 8.294], [7.31, 10.454, 6.669], [7.453, 8.203, 9.358], [9.745, 0.646, 2.915], [6.229, 9.419, 4.142], [3.987, 6.762, 6.195], [4.758, 7.571, 1.662], [6.488, 4.785, 5.979], [3.551, 8.433, 3.948], [10.587, 5.425, 1.503], [2.756, 1.719, 8.797], [7.993, 3.9, 3.064], [9.728, 9.564, 7.654], [2.256, 9.392, 8.3], [5.078, 2.038, 6.35], [0.078, 1.336, 8.517], [4.344, 9.828, 6.165], [8.907, 9.047, 1.74], [2.47, 5.699, 3.177], [7.89, 6.157, 0.98], [9.07, 8.904, 4.807], [0.875, 6.3, 5.504], [5.312, 10.396, 8.944], [4.824, 5.052, 0.791], [2.551, 2.902, 2.651], [1.087, 3.799, 7.183], [6.578, 10.366, 1.431], [9.132, 4.535, 6.09], [2.3, 7.163, 0.357], [9.972, 7.314, 10.37], [6.44, 6.591, 3.88], [9.05, 6.922, 7.441], [1.063, 9.548, 5.541], [7.078, 3.281, 0.609], [9.386, 6.298, 3.727], [6.99, 1.373, 3.856], [4.207, 0.693, 3.782], [5.233, 3.95, 3.334], [1.892, 4.112, 10.164]], "Sn": [[0.904, 5.826, 10.267], [3.097, 3.024, 7.326], [0.01, 5.563, 7.193], [0.276, 10.014, 1.808], [3.166, 1.149, 1.979], [5.813, 0.503, 5.315], [5.242, 7.864, 5.018], [8.273, 8.608, 6.601], [8.317, 6.419, 9.43], [6.388, 2.655, 2.414], [0.998, 2.367, 9.897], [8.759, 0.806, 7.866], [2.811, 10.183, 4.8], [9.522, 7.154, 1.858], [7.851, 5.241, 4.543]], "Zn": [[5.78, 8.633, 8.478], [8.29, 2.144, 10.28], [4.209, 6.703, 10.577], [1.029, 0.15, 7.251], [3.63, 4.42, 2.19], [2.881, 7.616, 7.699], [5.158, 3.595, 5.203], [10.381, 2.978, 5.869], [2.174, 2.714, 4.508], [7.759, 9.464, 0.149], [6.058, 6.156, 1.968], [2.738, 7.448, 2.352], [2.562, 9.174, 10.306], [5.137, 9.329, 2.281], [0.094, 8.642, 9.034], [0.576, 5.166, 3.464], [0.187, 7.912, 4.671], [8.794, 4.324, 1.284], [2.744, 5.808, 5.092], [7.825, 10.275, 3.023], [3.733, 0.108, 7.997], [7.577, 4.015, 7.381], [5.571, 4.023, 9.937], [0.1, 2.379, 2.336], [5.383, 0.485, 0.033], [5.264, 5.798, 7.56], [10.064, 0.027, 4.773]]}}, "structure_relaxed_by_dft": {"cubic_cell_side_angstrom": 10.587, "positions_angstrom": {"O": [[3.248, 3.978, 5.544], [9.905, 2.835, 0.553], [3.72, 10.082, 0.927], [4.822, 2.011, 1.152], [0.627, 8.107, 2.649], [9.835, 5.005, 9.095], [2.245, 1.338, 5.961], [4.465, 7.24, 8.766], [9.59, 1.282, 6.066], [6.439, 7.751, 6.645], [1.345, 1.289, 0.942], [0.72, 9.586, 10.539], [6.823, 5.225, 8.806], [8.414, 0.318, 9.779], [0.318, 3.322, 4.03], [1.786, 0.018, 3.063], [7.867, 2.494, 8.363], [1.222, 6.737, 8.367], [4.432, 4.139, 8.286], [7.285, 10.421, 6.655], [7.416, 8.178, 9.361], [9.726, 0.655, 2.9], [6.219, 9.404, 4.131], [3.98, 6.751, 6.182], [4.767, 7.555, 1.662], [6.465, 4.773, 5.975], [3.54, 8.416, 3.938], [10.566, 5.407, 1.505], [2.755, 1.714, 8.786], [7.966, 3.896, 3.065], [9.701, 9.536, 7.631], [2.257, 9.37, 8.276], [5.053, 2.039, 6.353], [0.075, 1.341, 8.475], [4.336, 9.802, 6.149], [8.88, 9.027, 1.742], [2.463, 5.692, 3.165], [7.869, 6.141, 0.988], [9.047, 8.896, 4.766], [0.881, 6.289, 5.501], [5.329, 10.41, 8.902], [4.813, 5.035, 0.783], [2.512, 2.892, 2.629], [1.087, 3.791, 7.189], [6.572, 10.403, 1.442], [9.111, 4.525, 6.092], [2.304, 7.142, 0.358], [9.946, 7.298, 10.355], [6.435, 6.579, 3.88], [9.025, 6.905, 7.426], [1.057, 9.522, 5.529], [7.062, 3.267, 0.614], [9.368, 6.29, 3.73], [6.979, 1.386, 3.877], [4.199, 0.706, 3.773], [5.206, 3.941, 3.314], [1.896, 4.103, 10.152]], "Sn": [[0.904, 5.812, 10.253], [3.095, 3.02, 7.315], [0.01, 5.552, 7.184], [0.27, 9.996, 1.787], [3.156, 1.144, 1.963], [5.799, 0.507, 5.314], [5.232, 7.847, 5.0], [8.262, 8.583, 6.561], [8.294, 6.402, 9.42], [6.368, 2.635, 2.412], [0.988, 2.366, 9.868], [8.732, 0.798, 7.848], [2.802, 10.164, 4.787], [9.498, 7.135, 1.86], [7.84, 5.23, 4.55]], "Zn": [[5.774, 8.635, 8.445], [8.265, 2.12, 10.274], [4.22, 6.691, 10.55], [1.031, 0.137, 7.24], [3.599, 4.407, 2.159], [2.875, 7.596, 7.667], [5.14, 3.592, 5.181], [10.359, 2.96, 5.872], [2.173, 2.714, 4.494], [7.728, 9.448, 0.162], [6.046, 6.11, 1.974], [2.742, 7.44, 2.34], [2.576, 9.126, 10.278], [5.142, 9.316, 2.271], [0.094, 8.619, 9.006], [0.576, 5.158, 3.47], [0.196, 7.892, 4.649], [8.775, 4.307, 1.287], [2.743, 5.802, 5.073], [7.821, 10.251, 3.04], [3.728, 0.116, 7.978], [7.553, 3.997, 7.375], [5.564, 3.997, 9.915], [0.123, 2.39, 2.335], [5.368, 0.503, 0.021], [5.26, 5.791, 7.544], [10.063, 0.04, 4.751]]}}, "run_times": ["r²SCAN response to a field in our DFT code, 4 runs (97 to 99 atoms): 26 to 32 s each on one H100."]}